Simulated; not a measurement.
{"formula": "CuCd3Br8", "space_group": "C2/m", "property": "relaxed structure and formation energy", "method": {"name": "r²SCAN+rVV10", "program": "dft", "known_error": "On layered crystals in our tests, it missed measured formation enthalpies by 0.08 eV per atom and volumes by 1.9% on average. Its competing phases and elements may have used any of our builds. Put on one zero, their energies agreed within 0.13 meV per atom in nine of ten, but about one magnetic run in fifty ended in another state."}, "notes": ["DFT took every step of the relaxation. No distortion of lower symmetry was looked for, except any that an order of spins or orbitals brings, so the crystal may be unstable against one.", "The hull is built from a list of measured and predicted phases of these elements, in the same method. Most of those were relaxed by a learned potential and then loosely by DFT, which in a few left the potential's cell as it was.", "In our tests the cohesive energies of 22 transition metals missed by 0.4 eV per atom on average, and a compound carries its elements' errors in proportion.", "A label such as Cd1 counts that element's sites, in the structure's order.", "The formation energy is relative to fcc Cu, hcp Cd and solid Br₂.", "Our list of phases has no other structure of this formula, so none was compared.", "Its gap is called direct or indirect in the zone of the magnetic cell, which is twice as large as the crystal's primitive cell and folds its bands.", "Without a U, the gap in r²SCAN+rVV10 of a compound with moments on an open d shell can be several times too narrow.", "r²SCAN+rVV10 can choose the wrong magnetic order, or give one to a crystal that really has none."], "caution": "Some of these results are doubtful; see the notes after them.", "values": {"formation_energy_eV_per_atom": -0.87, "energy_above_hull_meV_per_atom": 22, "cohesive_energy_eV_per_atom": 2.53, "band_gap_eV": 0.86, "gap_is_direct": false, "least_direct_gap_eV": 0.91, "density_g_per_cm3": 5.18, "volume_Å3_per_atom": 27.8, "magnetic_order": "antiferromagnetic", "kind_of_order_is_decided_in_this_method": true, "net_moment_μB_per_formula_unit": 0.0, "dimensions_of_bonding": 2, "is_polar": false, "nearest_neighbours_Å": {"Cu–Br": 2.47, "Cd–Br": 2.7}, "neighbours": {"Cu": "6 Br (4 at 2.47 and 2 at 3.02 Å) [CuBr₆ octahedron, uneven bonds]", "Cd1": "6 Br (2 at 2.75 and 4 at 2.79 Å) [CdBr₆ octahedron, angles 79 to 101°]", "Cd2": "6 Br (2 at 2.70, 2 at 2.77 and 2 at 2.85 Å) [CdBr₆ octahedron]", "Br1": "2 Cd at 2.70 Å (92° apart) and 1 Cu at 3.02 Å", "Br2": "3 Cd (1 at 2.75 and 2 at 2.77 Å)", "Br3": "1 Cu at 2.47 Å and 2 Cd at 2.79 and 2.85 Å"}, "shortest_distances_of_other_pairs_Å": {"Cu–Cd": 3.88, "Cd–Cd": 3.88}, "lowest_mixture_of_other_formulas": [{"formula": "CdBr2", "space_group": "P6_3mc", "share_of_atoms": 0.75, "formation_energy_eV_per_atom": -1.048, "structure_is_from": "the Materials Project"}, {"formula": "CuBr2", "space_group": "C2/m", "share_of_atoms": 0.25, "formation_energy_eV_per_atom": -0.422, "structure_is_from": "the Materials Project"}], "energy_above_that_mixture_meV_per_atom": 22}, "structure": {"cell": {"a": 13.801, "b": 7.762, "c": 7.628, "beta": 125.28}, "sites": [["Cu", "2a", 0, 0, 0], ["Cd", "2b", 0, 0.5, 0], ["Cd", "4e", 0.25, 0.25, 0], ["Br", "4i", 0.2678, 0, 0.2636], ["Br", "4i", 0.2559, 0, 0.7469], ["Br", "8j", -0.0018, 0.2225, 0.7658]], "relaxed_in": "r²SCAN+rVV10", "before_relaxation": {"source": "a calculated one from the Alexandria database", "space_group": "C2/m", "cell": {"a": 13.728, "b": 8.078, "c": 8.61, "beta": 125.26}, "sites": [["Cu", "2a", 0, 0, 0], ["Cd", "2b", 0, 0.5, 0], ["Cd", "4e", 0.25, 0.25, 0], ["Br", "4i", 0.222, 0, 0.2093], ["Br", "4i", 0.2499, 0, 0.7733], ["Br", "8j", 0.003, 0.244, 0.7809]]}}, "notes_on_the_results": {"notes": ["The crystal's relaxation moved far from the starting structure.", "Through its 6 Br, Cu shares edges with 6 Cd. Through its 6 Br, each Cd shares edges with 2 Cu and 4 Cd.", "The strongest bonds, judged by their lengths, form layers, and the shortest contact between those is Br–Br at 3.78 Å."]}, "run_times": {"relaxation_and_ground_state": ["The learned potential PET-MAD, first guess at the structure, which DFT may not use (12 atoms): 16 s on 4 vCPUs (AMD EPYC).", "r²SCAN+rVV10 single point, 4 runs (12 atoms): from 9 s (48 k-points, light settings) to 11 s (3×3×3 k-mesh, spin-polarised) on 4 vCPUs (Intel Xeon), summing to 39 s.", "r²SCAN+rVV10 single point, 25 runs (spin-polarised): from 6 s (12 atoms, 48 k-points, light settings) to 18 s (24 atoms, 30 k-points, light settings) on 16 vCPUs, summing to 4.4 min.", "r²SCAN+rVV10 relaxation, 11 runs (spin-polarised): from 12 s (12 atoms, 60 k-points, 7 steps) to 3.0 min (24 atoms, 150 k-points, 10 steps) on 16 vCPUs, summing to 10 min.", "r²SCAN+rVV10 single point with band energies, 2 runs (24 atoms, 150 k-points, spin-polarised): 1.9 min (bands at 51 k-points) and 2.3 min (bands at 131 k-points) on 16 vCPUs (Intel Xeon).", "Together these used 5.0 vCPU-hours."]}}